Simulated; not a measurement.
{"formula": "GaTe", "space_group": "C2/m", "property": "relaxed structure and ground state", "method": {"name": "vdW-DF3-opt2", "program": "VASP 6.6.1", "in_general": "The crystal is relaxed with density functional theory in VASP, a plane-wave PAW code, using vdW-DF3-opt2, a nonlocal van der Waals functional, with spin. DFT starts from a learned potential's guess (PET-MAD or PET-OMat) where that lies near the starting structure, and from the starting structure too where the guess goes far. A few collinear magnetic orders are tried wherever a moment survives, and the relaxation keeps the starting symmetry unless such an order lowers it. All this is at 0 K, for perfectly ordered crystals, without zero-point energy, spin–orbit coupling or a Hubbard U. VASP gives the energies, forces and stresses, and our own optimiser moves the atoms and the cell, with the stress corrected for the finite cutoff.", "caveats": ["Spin–orbit coupling, which is left out, may narrow this gap. In our tests on 257 tellurides, pooled over methods from PBE and r²SCAN to hybrids and G₀W₀, it took 0.2 eV off the gap in the median, and up to 0.6."]}, "structure": {"cell": {"a": 17.317, "b": 4.127, "c": 10.464, "beta": 103.27}, "sites": [["Ga", "4i", 0.0634, 0, 0.082], ["Ga", "4i", 0.2586, 0, 0.701], ["Ga", "4i", 0.364, 0, 0.5805], ["Te", "4i", 0.0379, 0, 0.3292], ["Te", "4i", 0.3435, 0, 0.3193], ["Te", "4i", 0.3417, 0, 0.9519]], "relaxed_in": "vdW-DF3-opt2", "starting_structure": "a measured one from the Crystallography Open Database", "before_relaxation": {"space_group": "C2/m", "cell": {"a": 17.404, "b": 4.077, "c": 10.458, "beta": 104.44}, "sites": [["Ga", "4i", 0.0632, 0, 0.0827], ["Ga", "4i", 0.2589, 0, 0.6994], ["Ga", "4i", 0.3626, 0, 0.5809], ["Te", "4i", 0.0403, 0, 0.3274], ["Te", "4i", 0.3417, 0, 0.3223], ["Te", "4i", 0.3434, 0, 0.9487]]}}, "values": {"volume_Å3_per_atom": 30.33, "density_g_per_cm3": 5.4, "formation_energy_eV_per_atom": -0.323, "band_gap_eV": 0.64, "least_direct_gap_eV": 0.64, "magnetic_order": "none"}, "measured": ["Measured at an unlisted temperature: a = 17.404 Å, b = 4.077 Å, c = 10.458 Å and β = 104.44° (Julien-Pouzol et al., Acta Crystallographica B 35, 2848, 1979; COD 2107252). The relaxed volume is 1.3% larger. In the measured cell, the relaxed fractional coordinates put every atom within 0.05 Å of its measured place."], "notes_on_the_results": {"notes": ["Relaxed GaTe: space group C2/m, 12 atoms in the primitive cell, 30.33 Å³ per atom, 5.40 g/cm³", "Neighbours: Ga1 has 1 Ga at 2.46 Å and 3 Te (2 at 2.71 and 1 at 2.72 Å) [GaTe₃, with angles of 99 and 111°]. Ga2 has 1 Ga at 2.45 Å and 3 Te at 2.69 Å [GaTe₃, with angles of 100 and 106°]. Ga3 has 1 Ga at 2.45 Å and 3 Te (1 at 2.67 and 2 at 2.70 Å) [GaTe₃, with angles of 100 and 106°]. Te1 has 3 Ga (2 at 2.70 and 1 at 2.72 Å). Te2 has 3 Ga (1 at 2.67 and 2 at 2.69 Å). Te3 has 3 Ga (1 at 2.69 and 2 at 2.71 Å).", "The strongest bonds, judged by their lengths, form layers, and the shortest contact between those is Te–Te at 3.84 Å.", "DFT ends in this structure both from the starting structure and from a learned potential's guess.", "Formation energy: −0.323 eV per atom, from α-Ga (space group Cmce) and trigonal Te (space group P3_121).", "Magnetism: no moments survive from a start with parallel spins.", "Band gap (vdW-DF3-opt2): 0.64 eV, direct, at the zone-boundary point k = (1, 0, −0.5). Spin–orbit coupling, which is left out, may narrow this gap. In our tests on 257 tellurides, pooled over methods from PBE and r²SCAN to hybrids and G₀W₀, it took 0.2 eV off the gap in the median, and up to 0.6. Here k is in the reciprocal axes of the conventional cell."]}, "run_times": {"this_calculation": ["VASP, vdW-DF3-opt2 single point, 2 runs (12 atoms, 15 k-points, spin-polarised, light settings): 40 to 53 s each on 16 vCPUs (Intel Xeon).", "The learned potential PET-OMat, finite-difference Hessian to precondition DFT's relaxation, 5 runs (12 atoms): 9 to 11 s each on 4 vCPUs (AMD EPYC), summing to 49 s.", "VASP, vdW-DF3-opt2 relaxation, 5 runs (12 atoms): from 74 s (15 k-points, 3 steps) to 4.5 min (15 k-points, 8 steps) on 16 vCPUs, summing to 11 min.", "VASP, vdW-DF3-opt2 single point with band energies (12 atoms, 60 k-points, bands at 177 k-points): 3.5 min on 16 vCPUs (AMD EPYC).", "Together these used 4.4 vCPU-hours."]}}